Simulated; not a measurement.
{"formula": "MnTi2Te6", "space_group": "P-3m1", "property": "plasma frequency and Fermi velocity", "method": {"name": "r²SCAN+rVV10", "program": "The DFT code and BoltzTraP2 26.3.1", "known_error": "In our tests on 28 metals, its plasma frequencies missed the measured ones by 13% in the median and were mostly too high, most of all in the magnets Fe and FeSn, at 1.7 and 2.6 times the measured."}, "notes": ["BoltzTraP2 interpolated the bands from 231 irreducible k-points. The sums over the Fermi surface are at 300 K, without spin–orbit coupling. The plasma frequency is Drude's, unscreened. All electrons are taken to have one mean free path λ, which isn't calculated. Correlations that make electrons heavier are left out.", "These are the figures of the magnetic order that is given, and can change much with that order.", "The remaining notes are on the crystal's structure and ground state.", "r²SCAN+rVV10 can give a metal moments that are too large, or that the real one lacks, and can choose the wrong order."], "caution": "The crystal's structure or ground state is in some doubt; see the notes after the results.", "structure": {"cell": {"a": 3.807, "c": 19.52}, "sites": [["Mn", "1a", 0, 0, 0], ["Ti", "2c", 0, 0, 0.3319], ["Te", "2d", "1/3", "2/3", 0.0795], ["Te", "2d", "1/3", "2/3", 0.4182], ["Te", "2d", "1/3", "2/3", 0.7544]], "relaxed_in": "r²SCAN+rVV10", "starting_structure": "a calculated one, made by putting other elements into a structure from the Materials Project or the Crystallography Open Database and relaxing it with the learned potential PET-OMat"}, "values": {"plasma_frequency_eV": 2.71, "rms_fermi_velocity_1e5_m_per_s": 3.89, "resistivity_times_mean_free_path_1e-16_ohm_m2": 29.2, "lowest_plasma_frequency_eV": 1.67, "highest_plasma_frequency_eV": 3.1, "resistivity_times_mean_free_path_along_best_axis_1e-16_ohm_m2": 21.8, "resistivity_times_mean_free_path_along_worst_axis_1e-16_ohm_m2": 90.0, "spin_polarisation_of_current_percent": 28}, "ground_state": {"method": "r²SCAN+rVV10", "program": "dft", "energy_above_hull_meV_per_atom": 10, "magnetic_order": "ferromagnetic", "kind_of_order_is_decided_in_this_method": false}, "notes_on_the_results": {"notes": ["The plasma frequency is 3.10 eV in the ab plane and 1.67 along c, with a root mean square of 2.71.", "The resistivity times λ is 21.8 × 10⁻¹⁶ Ω m² in the ab plane and 90.0 along c, with a harmonic mean of 29.2.", "The mean plasma frequency is 2.16 eV for the majority spin and 1.63 eV for the minority spin, which add in squares. In these sums the two spins have 0.36 and 0.15 states per eV and atom, with root-mean-square velocities of 3.71 and 4.31 × 10⁵ m/s. With one relaxation time, the current's spin polarisation is 28%, in favour of the majority spin.", "The remaining notes are on the crystal's structure and ground state.", "The crystal's relaxation moved far from the starting structure.", "The crystal's relaxation began in space group P3m1 with 9 atoms in the primitive cell, and ended within 0.03 Å of the higher symmetry of space group P-3m1.", "The magnetic order is undecided, since the lowest states are too close to rank with confidence."]}, "run_times": {"this_property": ["r²SCAN+rVV10 single point with band energies, 5 runs (9 atoms, 450 k-points, spin-polarised): from 17 s (bands at 38 k-points) to 55 s (bands at 320 k-points) on 16 vCPUs (AMD EPYC), summing to 3.1 min.", "BoltzTraP2, band interpolation and Boltzmann transport, 3 runs (9 atoms, 20 bands): from 8 s (101 irreducible k-points) to 12 s (231 irreducible k-points) on 4 vCPUs (AMD EPYC), summing to 29 s.", "Together these used 51 vCPU-minutes."]}}